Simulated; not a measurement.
{"formula": "C32H26F10N2O4", "space_group": "P-1", "property": "spin–orbit splittings at the band edges", "method": {"name": "r²SCAN with spin–orbit coupling", "program": "dft", "known_error": "In our tests on 11 semiconductors with no atom heavier than tellurium, r²SCAN's split-off energies were typically 5% under the measured ones (in Carrier and Wei, arXiv:cond-mat/0403409), while its gaps are usually too narrow, and its spin splittings have had only one test against measurement (Sakano et al., arXiv:1205.3005)."}, "notes": ["The bands, and so the gap, were made self-consistent with spin–orbit coupling, with no atom moved.", "The crystal has an inversion, which with time reversal keeps every level twofold, so no band's spins are split.", "Coordinates of k are in the reciprocal axes of the conventional cell.", "The remaining notes are on the crystal's structure and ground state.", "In a crystal of molecules, the gap in r²SCAN+rVV10 was typically 35 to 45% narrower than by G₀W₀ in our tests."], "structure": {"cell": {"a": 6.741, "b": 7.97, "c": 14.79, "alpha": 76.95, "beta": 80.34, "gamma": 67.39}, "sites": [["C", "2i", 0.0195, 0.0368, 0.04], ["C", "2i", 0.0973, 0.1052, 0.744], ["C", "2i", 0.1459, 0.9031, 0.7514], ["C", "2i", 0.169, 0.8272, 0.6724], ["C", "2i", 0.1745, 0.7842, 0.8376], ["C", "2i", 0.2174, 0.6389, 0.678], ["C", "2i", 0.2263, 0.5942, 0.846], ["C", "2i", 0.2445, 0.5256, 0.7653], ["C", "2i", 0.2457, 0.5568, 0.5928], ["C", "2i", 0.2717, 0.4663, 0.9375], ["C", "2i", 0.2777, 0.3613, 0.3419], ["C", "2i", 0.2909, 0.2026, 0.4068], ["C", "2i", 0.2983, 0.3573, 0.2476], ["C", "2i", 0.3287, 0.0401, 0.3764], ["C", "2i", 0.3385, 0.1947, 0.2154], ["C", "2i", 0.354, 0.0369, 0.282], ["H", "2i", 0.0668, 0.8244, 0.2272], ["H", "2i", 0.1141, 0.1704, 0.6715], ["H", "2i", 0.1667, 0.5247, 0.9959], ["H", "2i", 0.1501, 0.9177, 0.6049], ["H", "2i", 0.168, 0.4552, 0.6051], ["H", "2i", 0.2062, 0.1285, 0.7828], ["H", "2i", 0.1801, 0.6615, 0.5331], ["H", "2i", 0.3017, 0.8424, 0.9434], ["H", "2i", 0.2844, 0.3786, 0.7706], ["H", "2i", 0.256, 0.3356, 0.9363], ["H", "2i", 0.3061, 0.11, 0.1072], ["H", "2i", 0.4376, 0.4338, 0.9521], ["H", "2i", 0.4167, 0.4839, 0.5739], ["O", "2i", 0.2055, -0.0032, 0.0596], ["O", "2i", 0.3664, 0.1949, 0.1232], ["N", "2i", 0.1622, 0.8585, 0.9186], ["F", "2i", 0.2384, 0.5192, 0.3706], ["F", "2i", 0.2601, 0.2075, 0.498], ["F", "2i", 0.2773, 0.5128, 0.186], ["F", "2i", 0.3329, 0.8881, 0.4382], ["F", "2i", 0.3906, 0.8783, 0.2539]], "relaxed_in": "r²SCAN+rVV10", "starting_structure": "a measured one from the Crystallography Open Database"}, "values": {"r²SCAN_gap_without_the_coupling_eV": 3.12, "r²SCAN_gap_with_the_coupling_eV": 3.12, "valence_top_at": "zone-boundary point k = (0.5, 0.5, 0.5)", "conduction_bottom_at": "zone-boundary point k = (0.5, 0.5, 0.5)", "valence_spin_splitting_meV": 0, "valence_spin_splitting_coefficient_α_eV_Å": 0, "conduction_spin_splitting_meV": 0, "conduction_spin_splitting_coefficient_α_eV_Å": 0}, "ground_state": {"method": "r²SCAN+rVV10", "program": "dft", "energy_above_hull_meV_per_atom": 306, "magnetic_order": "none"}, "notes_on_the_results": {"notes": ["Without the coupling, neither edge is a threefold level that lies clear of the other bands, so no split-off energy is given.", "The remaining notes are on the crystal's structure and ground state.", "Its volume ends 7% smaller than in the measured structure from which it began. The calculation leaves out thermal and zero-point expansion."]}, "run_times": {"this_property": ["r²SCAN single point, 2 runs (74 atoms): 13 s (18 k-points) and 41 s (72 k-points) on 16 vCPUs (Intel Xeon).", "r²SCAN single point with band energies, 2 runs (74 atoms, 18 k-points): 32 s (bands at 24 k-points) and 62 s (bands at 94 k-points) on 16 vCPUs (Intel Xeon).", "r²SCAN+SOC single point with band energies (74 atoms, 18 k-points, with a search for the band edges over many further k-points): 58 s on 16 vCPUs (Intel Xeon).", "Together these used 55 vCPU-minutes."]}}